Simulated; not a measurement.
{"subject": "A step of wet etching: the Al–N bond of AlCl₂(H₂O)–NH₂, attacked in water by water, with 3 further water molecules", "context": "The cluster is a free molecule that stands for one site of AlN, with no lattice to hold it. A metal starts with at most four neighbours here, fewer than it has in many solids, and so may react far more easily than its film. Its levels include its uptake of water, which is taken to be fast, so they aren't like for like with a nonmetal's. It can take up only the case's own few waters, which it shares with any second metal, so it may still have too few. The etchant is met in rinses and every aqueous bath. Clusters and etchants are crossed systematically, so this needn't be a workable etch, and one step's rate isn't a film's etch rate.", "cluster_smiles": "[OH2]->[Al:1]([Cl])([Cl])[NH2:2]", "etchant_smiles": "[OH2:3]", "numbered_atoms": "1 is the centre, 2 leaves it, and 3 or an atom like it attacks. Protons on N, O, S and halogens are free to move, so the names are of the starting forms.", "total_charge": 0, "method": {"search": "A learned potential (OrbMol-v2), with a correction for the solvent that we fitted to DFT, searched at random for the complexes, intermediates and saddles, with protons passing directly or by way of the other molecules. It kept only paths on which the named etchant breaks the named bond, though a water may bind the centre too, and which leave the cluster's other bonds whole. So an attack by another of the molecules, on another bond or on a capping group may be faster. Most of that search ran on a quicker network that we taught to copy the potential, which then refined the lowest. A second search tried more of the waters on each metal, and other ways of sharing them and their protons, at the minima and saddles of the likelier paths, and a third did so again at those that then seemed to decide the barrier. DFT converged those that seemed clearly lower, and ωB97M-V chose among them. B3LYP-D4 binds each of a metal's ligands about 10 kJ/mol more weakly than ωB97M-V. That, and its liking for H₃O⁺, were then allowed for in choosing those forms, the paths and the side wells. All structures are closed shells, so no path by way of radicals, or of the solid's own electrons and holes, was searched.", "structures_and_vibrations": "B3LYP-D4 in PySCF, in a C-PCM continuum of water with SMD's radii (but at least 2 Å for metals), then converged the lowest candidates, followed each saddle downhill to both its ends by relaxations in short steps, and gave the vibrations, by differences of its forces. Its basis is def2-SVP on H to F, and def2-TZVP on heavier atoms without the main groups' f functions, with diffuse functions on N, chalcogens and halogens. Every structure, vibration and energy here is from DFT or beyond. ", "energies": "Final energies are single points by PySCF, in the def2-TZVPD basis with density fitting, in SMD's continuum of water at 25 °C, with SMD18's radii for Br and I and at least 2 Å for each metal. Elements past Kr have def2's scalar-relativistic core potentials, and there is no other relativity, no spin–orbit coupling and no counterpoise correction. The second continuum is C-PCM, with 1.2 times the van der Waals radii (1.32 Å for H, and at least 2.4 Å for metals) and no surface tensions. The values in a vacuum are on the same structures. There most ions with two or more negative charges don't bind their last electrons, which only the basis holds in. CCSD(T) is a composite estimate of its basis limit in a vacuum, with ωB97M-V's solvation energy added: Hartree–Fock in quadruple zeta, MP2's correlation extrapolated from triple and quadruple zeta (both by PySCF), and Psi4's DLPNO-CCSD(T) less its local MP2 in triple zeta, with its normal cut-offs, but for a tight one on pairs and looser ones on triples. The bases are jun-cc-pV(n+d)Z for H, B to F and Al to Cl, cc-pwCVnZ for the d block, and aug-cc-pwCVnZ less its highest diffuse shell for the heavier p block, with core potentials from Cu on. The d block's outer cores and the heavier p block's d shells are correlated, and other cores are frozen. On 14 small reactions of ours, the local approximation was 0.014 eV (0.6% of their mean size) from canonical CCSD(T) on average, and at most 0.04 eV (3%), and bound every complex a little too weakly.", "charges_and_bond_orders": "Charges, Wiberg's bond orders (both in intrinsic atomic orbitals) and frontier levels are ωB97M-V's in SMD. Atoms are numbered by their lines in that point's own structure, and angles are in degrees.", "free_energies": "A free energy adds to each method's energy the zero-point and thermal terms of a rigid rotor and harmonic oscillator, with Grimme's free-rotor entropy for soft modes, at 1 mol/L. Each state is the lowest arrangement that was found for it, with no symmetry number or entropy of conformers, so values are for one bond. Changes of conformer and of hydrogen bonds, the moves of protons away from an intermediate's centre or within the reactants' and products' complexes, and a metal's uptake of water are all taken to be fast.", "barriers_and_rates": "The barrier is the largest rise in free energy along the path, from the separate reactants, their complex, or any intermediate that is reached before that rise's top. B3LYP-D4, with estimated thermal terms, judges which minima off the path are so reached. But where such a minimum seemed deep enough to raise the barrier, and its way in lay within about 30 kJ/mol of that top, ωB97M-V at 25 °C settles it for all methods. Every method's barrier is along the path that is lowest by ωB97M-V, which needn't be its own lowest. Rates are Eyring's, with no tunnelling or recrossing. The continuum is that of pure water at 25 °C at every temperature, which is a rough stand-in for a hot or concentrated bath, and its own entropy is counted in the energy. Bringing molecules together costs a gas's entropy here, so a barrier from the separate reactants probably grows too fast with temperature, by roughly 15 kJ/mol in 100 K, and these rates give no reliable activation energy."}, "known_errors": "These calculations missed their check against measurements, in every method. On 31 measured rates of molecules in water, ωB97M-V's barriers are 13 kJ/mol (17%) off on average, which is over a hundredfold in rate. It orders 49 of 53 clearly different pairs of molecules' rates rightly, but its differences are about as far off as the measured ones are large. Against 19 etch rates of Si, Ge and their compounds, each taken as one site's barrier, it's 27 kJ/mol (30%) off, and orders only 16 of 21 clear pairs rightly, so it doesn't predict selectivities. Its 22 activation energies are 30 kJ/mol (51%) too low on average. No molecule tested an oxidation, fluoride's attack on Si, or any bond of Si or Ge but Si–O, and nothing tested HfO₂, ZrO₂, a low-k film or any III–V compound but AlN. For metals, ωB97M-V's barriers are 15 kJ/mol (29%) too low on average for eight exchanges on dissolved Al and Ga. Against nine etch rates of metals' oxides they are 44 (54%) too low, and order only 8 of 14 clear pairs rightly. In our own tests, three new searches in place of the one, with an earlier and less thorough way of following them up, moved 102 barriers by 4 kJ/mol (6%) on average, 13 of them by over 10, and by at most 26. Converging and vibrating the structures again in a triple-zeta basis on every atom moved 21 smaller cases' barriers by 1.2 kJ/mol (1.4%) on average, and by at most 4. The forces leave out the grid's response. Adding it, on a finer grid, moved 34 structures' free energies by 0.3 kJ/mol on average (0.4% of a typical barrier), and by at most 3.", "separate_reactants": {"about": "The zero of every level is the cluster alone at 1 mol/L, and the etchant together with its waters at 13.8 mol/L, which is pure water's 55.3 shared among such clusters, each in the continuum. The cluster's form has NH₃(Al) and OH(Al) in place of the named form's NH₂(Al) and OH₂(Al), since none was found that is clearly lower by ωB97M-V. Its metal has taken up no more water there, so the other levels include any that it then binds.", "cluster": {"centre": "Al2", "centre's_charge": 1.27, "centre's_neighbours": [{"atoms": "Al2–N1", "group": "NH₃, which leaves", "length_ang": 1.938, "bond_order": 0.41, "charge": -0.83, "hydrogen_bonds_accepted": 0}, {"atoms": "Al2–O3", "group": "OH", "length_ang": 1.726, "bond_order": 0.66, "charge": -0.99, "hydrogen_bonds_accepted": 0, "angle_from_the_leaving_atom": 103}, {"atoms": "Al2–Cl4", "group": "Cl", "length_ang": 2.162, "bond_order": 0.79, "charge": -0.48, "hydrogen_bonds_accepted": 0, "angle_from_the_leaving_atom": 106}, {"atoms": "Al2–Cl5", "group": "Cl", "length_ang": 2.162, "bond_order": 0.79, "charge": -0.48, "hydrogen_bonds_accepted": 0, "angle_from_the_leaving_atom": 106}], "highest_filled_eV": -10.647, "lowest_empty_eV": 0.465}, "etchant_with_its_waters": {"molecules": "4 H₂O", "highest_filled_eV": -11.552}}, "mechanism": "hydrolysis, in which the metal's uptake of water isn't counted as a step of its own", "lowest_path_found": [{"point": "the reactants' complex", "molecules": "AlH₈NO₃Cl₂ + 2 H₂O", "free_energy_at_25_C_kJ_per_mol": {"ωB97M-V": -6.3, "PBE0-D3(BJ)": 2.8, "r²SCAN-D4": -6.9, "LC-ωPBE-D3(BJ)": -0.1, "CCSD(T)": 2.7, "ωB97M-V in C-PCM": -19.2}, "energy_without_thermal_terms_by_ωB97M-V_kJ_per_mol": -63.6, "centre": "Al2", "centre's_charge": 1.22, "centre's_neighbours": [{"atoms": "Al2–N5", "group": "NH₃, which leaves", "length_ang": 2.02, "bond_order": 0.36, "charge": -0.8, "hydrogen_bonds_accepted": 0}, {"atoms": "Al2–O1", "group": "OH", "length_ang": 1.824, "bond_order": 0.5, "charge": -0.95, "hydrogen_bonds_accepted": 1, "angle_from_the_leaving_atom": 94}, {"atoms": "Al2–Cl3", "group": "Cl", "length_ang": 2.371, "bond_order": 0.57, "charge": -0.6, "hydrogen_bonds_accepted": 0, "angle_from_the_leaving_atom": 88}, {"atoms": "Al2–Cl4", "group": "Cl", "length_ang": 2.326, "bond_order": 0.61, "charge": -0.58, "hydrogen_bonds_accepted": 0, "angle_from_the_leaving_atom": 90}, {"atoms": "Al2–O7", "group": "OH₂", "length_ang": 1.968, "bond_order": 0.35, "charge": -0.71, "hydrogen_bonds_accepted": 0, "angle_from_the_leaving_atom": 174}, {"atoms": "Al2–O9", "group": "OH₂", "length_ang": 2.012, "bond_order": 0.31, "charge": -0.71, "hydrogen_bonds_accepted": 0, "angle_from_the_leaving_atom": 88}]}, {"point": "saddle 1", "what": "Between the two ends of its descents, Al2–N5 breaks.", "unstable_mode_per_cm": "166i", "that_mode_mostly_changes": ["Al2–N5"], "free_energy_at_25_C_kJ_per_mol": {"ωB97M-V": 31.8, "PBE0-D3(BJ)": 32.2, "r²SCAN-D4": 28.5, "LC-ωPBE-D3(BJ)": 35.4, "CCSD(T)": 36.6, "ωB97M-V in C-PCM": 26.1}, "energy_without_thermal_terms_by_ωB97M-V_kJ_per_mol": -4.6, "centre": "Al2", "centre's_charge": 1.22, "centre's_neighbours": [{"atoms": "Al2–N5", "group": "NH₃, which leaves", "length_ang": 2.951, "bond_order": 0.11, "charge": -0.84, "hydrogen_bonds_accepted": 1}, {"atoms": "Al2–O1", "group": "OH", "length_ang": 1.745, "bond_order": 0.59, "charge": -0.94, "hydrogen_bonds_accepted": 1, "angle_from_the_leaving_atom": 72}, {"atoms": "Al2–Cl3", "group": "Cl", "length_ang": 2.168, "bond_order": 0.78, "charge": -0.48, "hydrogen_bonds_accepted": 0, "angle_from_the_leaving_atom": 82}, {"atoms": "Al2–Cl4", "group": "Cl", "length_ang": 2.174, "bond_order": 0.77, "charge": -0.49, "hydrogen_bonds_accepted": 0, "angle_from_the_leaving_atom": 81}, {"atoms": "Al2–O8", "group": "OH₂", "length_ang": 1.834, "bond_order": 0.43, "charge": -0.76, "hydrogen_bonds_accepted": 0, "angle_from_the_leaving_atom": 172}]}, {"point": "the products' complex", "molecules": "AlH₂O₂Cl₂⁻ + NH₄⁺ + 3 H₂O", "free_energy_at_25_C_kJ_per_mol": {"ωB97M-V": -17.5, "PBE0-D3(BJ)": -22.4, "r²SCAN-D4": -23.9, "LC-ωPBE-D3(BJ)": -16.6, "CCSD(T)": -14.4, "ωB97M-V in C-PCM": -24.8}, "energy_without_thermal_terms_by_ωB97M-V_kJ_per_mol": -64.9, "centre": "Al2", "centre's_charge": 1.25, "centre's_neighbours": [{"atoms": "Al2–N5", "group": "NH₄, which leaves", "length_ang": 3.887, "bond_order": 0, "charge": -0.62, "hydrogen_bonds_accepted": 0}, {"atoms": "Al2–O1", "group": "OH", "length_ang": 1.762, "bond_order": 0.55, "charge": -0.91, "hydrogen_bonds_accepted": 2}, {"atoms": "Al2–Cl3", "group": "Cl", "length_ang": 2.183, "bond_order": 0.76, "charge": -0.49, "hydrogen_bonds_accepted": 0}, {"atoms": "Al2–Cl4", "group": "Cl", "length_ang": 2.183, "bond_order": 0.77, "charge": -0.49, "hydrogen_bonds_accepted": 0}, {"atoms": "Al2–O6", "group": "OH", "length_ang": 1.748, "bond_order": 0.59, "charge": -0.95, "hydrogen_bonds_accepted": 1}]}], "barrier": {"at_25_C_kJ_per_mol": {"ωB97M-V": 38.1, "PBE0-D3(BJ)": 32.2, "r²SCAN-D4": 35.4, "LC-ωPBE-D3(BJ)": 35.5, "CCSD(T)": 36.6, "ωB97M-V in C-PCM": 45.4}, "range_over_the_methods_kJ_per_mol": 13.2, "that_range_as_percent_of_ωB97M-V's_barrier": 35, "by_ωB97M-V_it_runs": "from the reactants' complex to saddle 1", "its_parts_by_ωB97M-V_kJ_per_mol": {"energy_in_a_vacuum": 32.7, "the_continuum": 26.4, "zero_point_energy": -11.4, "thermal_enthalpy": 3.8, "minus_T_times_entropy": -13.3}, "the_same_rise_by_the_structures'_B3LYP-D4_kJ_per_mol": 24.1}, "rates": [{"celsius": 25, "barrier_by_ωB97M-V_kJ_per_mol": 38.1, "log10_of_the_rate_per_second_in_pure_water": {"ωB97M-V": 6.1, "PBE0-D3(BJ)": 7.1, "r²SCAN-D4": 6.6, "LC-ωPBE-D3(BJ)": 6.6, "CCSD(T)": 6.4, "ωB97M-V in C-PCM": 4.8}}, {"celsius": 80, "barrier_by_ωB97M-V_kJ_per_mol": 39.4, "log10_of_the_rate_per_second_in_pure_water": {"ωB97M-V": 7.0, "PBE0-D3(BJ)": 7.0, "r²SCAN-D4": 7.5, "LC-ωPBE-D3(BJ)": 6.5, "CCSD(T)": 6.3, "ωB97M-V in C-PCM": 6.4}}, {"celsius": 160, "barrier_by_ωB97M-V_kJ_per_mol": 50.6, "log10_of_the_rate_per_second_in_pure_water": {"ωB97M-V": 6.8, "PBE0-D3(BJ)": 6.8, "r²SCAN-D4": 7.2, "LC-ωPBE-D3(BJ)": 6.4, "CCSD(T)": 6.3, "ωB97M-V in C-PCM": 7.5}}], "net_reaction": {"about": "That bond's reaction with the neutral reagent, between separate molecules in the continuum with no explicit water, each at 1 mol/L but for water, which is pure. The form of [NH2][Al](<-[OH2])([Cl])[Cl] that is used has NH₃(Al) and OH(Al) in place of the named form's NH₂(Al) and OH₂(Al), since none was found that is clearly lower by ωB97M-V. Against eight measured equilibria, ωB97M-V's net reactions are 28 kJ/mol (109%) too favourable for the four in which HF replaces a borate's OH, and 6 (47%) off on average for the rest.", "smiles": "O + [NH2][Al](<-[OH2])([Cl])[Cl] >> N + [OH][Al](<-[OH2])([Cl])[Cl]", "free_energy_at_25_C_kJ_per_mol": {"ωB97M-V": 32.7, "PBE0-D3(BJ)": 37.7, "r²SCAN-D4": 34.2, "LC-ωPBE-D3(BJ)": 38.7, "CCSD(T)": 33.0, "ωB97M-V in C-PCM": 36.1}, "energy_without_thermal_terms_by_ωB97M-V_kJ_per_mol": 48.8}, "starts_in_the_search": 11710, "series": ["AlCl₂(H₂O) bound to an element of group V, in which what changes is the group that leaves", "AlCl₂(H₂O)–NH₂ with each etchant"], "structures_ang": {"the separate cluster": ["N 1.136 0.168 0.560", "Al -0.646 -0.228 -0.090", "O -0.707 0.597 -1.605", "Cl -1.999 0.516 1.423", "Cl -0.759 -2.384 -0.210", "H 1.861 -0.151 -0.095", "H 1.346 -0.273 1.464", "H 1.283 1.177 0.685", "H -1.516 0.578 -2.133"], "the reactants' complex": ["O -1.089 -0.818 0.454", "Al -0.614 0.214 -0.973", "Cl 0.276 1.716 -2.577", "Cl -1.798 -1.038 -2.535", "N -2.187 1.467 -0.773", "O 2.570 -1.441 0.769", "O 1.015 -0.847 -1.278", "O 0.617 -0.451 2.353", "O 0.369 1.350 0.366", "H -1.962 2.291 -0.209", "H -1.482 -1.669 0.222", "H -2.530 1.812 -1.673", "H -2.975 1.001 -0.314", "H 1.977 -1.183 1.515", "H 2.704 -2.397 0.864", "H 1.610 -1.087 -0.500", "H 1.591 -0.486 -1.973", "H 0.284 -0.401 3.260", "H -0.145 -0.742 1.755", "H 1.151 1.822 0.040", "H 0.620 0.888 1.207"], "saddle 1": ["O -1.424 0.471 -0.444", "Al -0.276 0.012 0.787", "Cl -0.964 -1.163 2.474", "Cl 1.183 1.506 1.390", "N -2.122 1.988 1.968", "O 1.509 -0.618 -2.519", "O 2.482 -2.716 1.078", "O 0.704 -1.228 -0.144", "O -0.597 1.008 -2.939", "H -1.633 1.905 2.861", "H -2.021 1.137 -0.062", "H -3.105 1.780 2.158", "H -2.075 2.975 1.705", "H 2.321 -0.087 -2.507", "H 0.784 0.009 -2.789", "H 2.946 -2.214 1.768", "H 2.059 -3.451 1.551", "H 1.061 -0.995 -1.073", "H 1.386 -1.800 0.328", "H -1.247 0.647 -3.560", "H -0.970 0.833 -2.031"], "the products' complex": ["O -0.060 0.874 1.561", "Al -1.261 -0.333 2.014", "Cl -0.593 -1.459 3.761", "Cl -3.152 0.636 2.517", "N 0.735 -1.500 -1.110", "O -1.427 -1.366 0.613", "O -0.599 2.129 -0.810", "O 2.372 -0.118 0.784", "O 0.009 0.545 -2.948", "H 0.536 -0.842 -1.896", "H 0.105 1.583 2.199", "H 0.993 -2.423 -1.470", "H 1.504 -1.105 -0.530", "H -2.033 -2.117 0.657", "H 2.891 0.617 0.424", "H -0.417 1.666 0.047", "H -1.542 2.349 -0.781", "H -0.117 -1.562 -0.499", "H 1.527 0.293 1.100", "H 0.739 0.969 -3.424", "H -0.212 1.166 -2.207"]}, "run_times": ["search by a learned potential (OrbMol-v2) plus a model of solvation, 7 runs (9 to 21 atoms): 17 to 1,099 s each on 16 vCPUs (AMD EPYC, Intel Xeon).", "convergence of saddles, with the descents to their ends, by B3LYP-D4 in C-PCM water, in PySCF (21 atoms): 408 s on 8 vCPUs (AMD EPYC).", "relaxation of the lowest candidates by B3LYP-D4 in C-PCM water, in PySCF, 3 runs (21 atoms): 118 to 409 s each on 8 vCPUs (AMD EPYC, Intel Xeon).", "vibrations by B3LYP-D4 in C-PCM water, in PySCF, 4 runs (21 atoms): 387 to 777 s each on 16 vCPUs (AMD EPYC, Intel Xeon).", "def2-TZVPD single points in PySCF, in four functionals in SMD water, and in ωB97M-V also in C-PCM and a vacuum, 9 runs (3 to 21 atoms): 14 to 752 s each on 4 vCPUs (AMD EPYC).", "search by a learned potential (OrbMol-v2) plus a model of solvation, 4 runs (3 to 9 atoms): 10 to 181 s each on 4 vCPUs (AMD EPYC).", "relaxation of the lowest candidates by B3LYP-D4 in C-PCM water, in PySCF, 5 runs (3 to 12 atoms): 17 to 133 s each on 4 vCPUs (AMD EPYC, Intel Xeon).", "vibrations by B3LYP-D4 in C-PCM water, in PySCF, 5 runs (3 to 12 atoms): 7 to 235 s each on 4 vCPUs (AMD EPYC, Intel Xeon)."]}